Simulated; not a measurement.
{"formula": "ErIrSn", "space_group": "P-62m", "property": "surface energy and work function", "of": {"face": "(1 0 -1 0)", "termination": "Er, with Ir at 0.46 Å beneath it as cut"}, "method": {"name": "r²SCAN on a slab", "program": "our DFT code", "known_error": "In our r²SCAN tests, work functions were 0.2 eV too low on average and up to 0.7 (37 faces of 16 crystals), and five elements' mean surface energies within 21% of measurement; compounds' are untested."}, "notes": ["The surface stress is rough: in our test on one face of a metal, it went from 0.8 to 1.9 N/m with the mesh and the thickness.", "The cut breaks 13.9 Er–Ir (2.97 Å), 13.9 Er–Sn (3.14 Å) and 7.0 Ir–Sn (2.79 Å) bonds per nm², for the two new faces together.", "The slab is bare and stoichiometric. A learned potential (PET-OMat) chose its cut and starting positions, from which r²SCAN relaxed it. A reconstruction may have been missed, and no other thickness was tried.", "The values leave out spin–orbit coupling.", "The remaining notes are on the crystal's structure and ground state.", "Er is calculated as trivalent, with its 4f electrons held in the core, so their moment and levels are left out. Its PAW file is pslibrary's, regenerated with an added f projector that was set by agreement with VASP.", "The ground state's values with spin–orbit coupling are our DFT code's without it, plus the changes that VASP finds in r²SCAN, since our DFT code can't add it with our PAW files that hold 4f electrons in the core."], "caution": "The crystal's structure or ground state is in some doubt; see the notes after the results.", "structure": {"cell": {"a": 7.452, "c": 3.853}, "sites": [["Er", "3f", 0.4044, 0, 0], ["Ir", "1a", 0, 0, 0], ["Ir", "2d", "1/3", "2/3", 0.5], ["Sn", "3g", 0.7379, 0, 0.5]], "relaxed_in": "r²SCAN", "starting_structure": "a calculated one from the Materials Project", "slab": {"atoms": 18, "thickness_A": 12.9, "surface_cell": {"a": 3.85, "b": 7.45, "gamma": 90.0}}}, "values": {"surface_energy_J_per_m2": 1.49, "work_function_eV": 3.67, "tensile_surface_stress_averaged_over_directions_N_per_m": 1.7, "outer_atoms_move_out_from_slab_middle_A": {"Er": -0.2}}, "ground_state": {"method": "r²SCAN", "program": "our DFT code", "energy_above_hull_meV_per_atom": 0, "magnetic_order_without_4f_moments": "none"}, "notes_on_the_results": {"notes": ["The remaining notes are on the crystal's structure and ground state.", "Learned potentials relaxed some other structures of this formula and put them higher, and DFT didn't calculate them, so one may still be lower."]}, "run_times": {"this_property": ["The learned potential PET-OMat, first guess at the structure, which DFT may not use (9 atoms): 7 s on 4 vCPUs (AMD EPYC).", "The learned potential PET-OMat, screening and relaxations of candidate slabs, 3 runs (at most 112 atoms): from 28 s (1 face) to 2.9 min (11 faces) on 16 vCPUs, summing to 4.0 min.", "Our DFT code, r²SCAN relaxation in a fixed cell, 3 runs (cell with vacuum): from 35 s (27 atoms, 25 k-points, 5 steps) to 93 s (36 atoms, 25 k-points, 6 steps) on 16 vCPUs (AMD EPYC), summing to 2.8 min.", "Our DFT code, r²SCAN single point, 3 runs (cell with vacuum): from 35 s (18 atoms, 120 k-points) to 69 s (36 atoms, 49 k-points) on 16 vCPUs (AMD EPYC), summing to 2.3 min.", "Our DFT code, r²SCAN single point, 3 runs (9 atoms): from 38 s (1,088 k-points) to 2.5 min (1,225 k-points) on 4 vCPUs (AMD EPYC), summing to 5.1 min.", "Together these used 2.8 vCPU-hours.", "These runs were for 3 cuts of its faces together."]}}